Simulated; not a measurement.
{"formula": "LaCu2Al9", "space_group": "I4_1/amd", "property": "orbital make-up of the electronic states", "method": {"name": "r²SCAN, with Löwdin's projections of the states", "program": "our DFT code", "known_error": "In our tests on 61 crystals, our DFT code and VASP agreed within 0.05 eV on a centre and 1 point on a share nine times in ten, but another choice of orbitals often changes a share by 10 to 60% of itself, and typically moves a centre by 0.1 eV, or by 0.3 for an early metal's d and 0.7 for a metal's p."}, "notes": ["Our DFT code projects the states on free atoms' orbitals, made orthogonal by Löwdin's method, and our own script averages over energy, so counts and shares are approximate.", "A shell's centre is the mean energy of the middle 80% of its filled states, over all its element's atoms, and its marks are the means around their 10% and 90% points. Its count includes its share of the bonds, so a formally empty shell has one too.", "Energies are from the Fermi level, and states are counted down to −12 eV, or −17 for La 5d and Al 3p. A shell may have gaps between its marks, so its centre is a mean and needn't be a level. Weight in a distant band can pull a mark far out, and the centre too.", "Densities of states are of both spins, and are converged to about 5%, except beside narrow peaks and in dips. Those at the Fermi level are averaged over about 0.1 eV, so beside a steep edge they take in its tail.", "The rest of the states lies in shells that aren't named, such as most elements' outer s, or in no orbital, as between the atoms. Most metals' empty p shells aren't projected on, so their neighbours' counts and shares take in part of that weight.", "The d shell of La is wide enough to take in part of the neighbours' states, so its weight in the filled states and at the Fermi level can be too high.", "The f shell of La is empty in the free atom, so its count is mixed in from other states, and its weight in the filled states and at the Fermi level depends much on the projection."], "values": {"filled_shells": {"La 5d": {"electrons_per_atom": 2.3, "centre_eV": -2.69, "lower_mark_eV": -6.6, "upper_mark_eV": -0.3}, "La 4f": {"electrons_per_atom": 0.2, "centre_eV": -1.19, "lower_mark_eV": -4.2, "upper_mark_eV": -0.1}, "Cu 3d": {"electrons_per_atom": 9.7, "centre_eV": -4.3, "lower_mark_eV": -5.2, "upper_mark_eV": -3.2}, "Al 3p": {"electrons_per_atom": 2.2, "centre_eV": -4.26, "lower_mark_eV": -8.6, "upper_mark_eV": -0.9}}, "states_at_the_fermi_level_per_eV_per_atom": 0.44, "mean_states_per_eV_per_atom_in_ranges_from_the_fermi_level": {"−1.5 to 0 eV": 0.34, "−0.3 to 0 eV": 0.41, "0 to 0.3 eV": 0.48, "0 to 1.5 eV": 0.46}, "shares_at_the_fermi_level_percent": {"Al 3p": 45, "La 5d": 15, "Cu 3d": 4, "La 4f": 4, "the rest": 32}, "states_at_the_fermi_level_per_eV_per_atom_of_its_element": {"La 5d": 0.79, "La 4f": 0.18, "Cu 3d": 0.11, "Al 3p": 0.26}}, "structure": {"origin_choice": 2, "cell": {"a": 10.693, "c": 7.058}, "sites": [["La", "4a", 0, 0.75, 0.125], ["Cu", "8d", 0, 0, 0.5], ["Al", "4b", 0, 0.25, 0.375], ["Al", "32i", 0.1234, 0.0491, 0.1857]], "relaxed_in": "r²SCAN", "starting_structure": "a calculated one from the Alexandria database"}, "ground_state": {"method": "r²SCAN", "program": "our DFT code", "energy_above_hull_meV_per_atom": 49, "magnetic_order": "none"}, "notes_on_the_results": {"notes": ["Within 1.5 eV of the Fermi level the density of states, per eV and atom and averaged over about 0.1 eV, is highest (0.55) at the upper end of that range. Within 1.5 eV of the Fermi level it is lowest (0.27) at −1.20 eV."]}, "run_times": {"this_property": ["Our DFT code, r²SCAN single point with density of states (24 atoms, 6×6×6 k-mesh, 11×11×11 k-mesh for the density of states): 42 s on 16 vCPUs (AMD EPYC)."]}}